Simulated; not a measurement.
{"formula": "Cr2Ge2O7", "space_group": "C2/m", "property": "phonon spectrum", "method": {"name": "harmonic phonons by finite displacements in r²SCAN+U", "program": "Our DFT code for the forces and phonopy 4.13 for the interpolation, with our own scripts for the force constants and sums", "known_error": "In our tests of r²SCAN, 11 of 136 crystals with a measured structure had an imaginary mode, and in 7 crystals whose lowest mode was at 20i to 73i cm⁻¹, VASP's lay within 9 cm⁻¹ of it."}, "notes": ["The force constants are from frozen waves at 6 distinct wavevectors, on a superlattice that is at least 9 Å across.", "The LO–TO splitting is from Born charges and ε∞ found by perturbation theory in our DFT code with PBEsol+U, on the crystal as relaxed in PBEsol+U, with a U of 2.8 eV on Cr, so the longitudinal modes and the highest frequency are less sure than the rest.", "The optical frequencies at Γ are without the shift of the longitudinal modes.", "The zone's boundary is listed only where a wave doubles the cell.", "The dispersion's lines are in the reciprocal axes of the conventional cell, and run from Γ up to the wave that doubles the primitive cell. A point with * is interpolated, which is least sure for the lowest branches, and can make a real mode imaginary. At ζ = 0 the longitudinal modes have their shift for that direction. On a superlattice under 10 Å across, a low mode with * can be off by half or more, as one was in our test of HfVGe.", "A negative frequency is an imaginary one.", "Wavevectors q are in the reciprocal axes of the conventional cell. After ≡ comes the shortest equivalent one.", "The remaining notes are on the crystal's structure and ground state.", "In our tests on oxides, the gap in r²SCAN with a U missed measured ones by 0.5 eV on average, and was about as often too wide as too narrow.", "r²SCAN+U can choose the wrong magnetic order, or give one to a crystal that really has none."], "caution": "Some of these results are doubtful; see the notes after them.", "values": {"has_imaginary_modes": true, "most_imaginary_frequency_cm-1": -89, "most_imaginary_at": "q = (1, 0, 0) ≡ (0, 1, 0)", "highest_frequency_cm-1": 1150, "optical_frequencies_at_gamma_cm-1": [-73, 64, 151, 162, 239, 241, 241, 265, 271, 300, 313, 317, 340, 379, 400, 402, 407, 414, 424, 488, 498, 549, 573, 650, 740, 748, 755, 809, 833, 1111], "highest_longitudinal_frequency_at_gamma_cm-1": 1150, "frequencies_at_zone_boundary_cm-1": {"q = (1, 0, 0) ≡ (0, 1, 0)": [-89, 103, 119, 123, 153, 169, 176, 226, 236, 239, 262, 267, 285, 313, 322, 335, 362, 383, 386, 413, 431, 482, 493, 506, 569, 579, 680, 737, 745, 803, 812, 854, 1115], "q = (1/2, 1/2, 1/2)": [-84, 72, 96, 145, 151, 182, 203, 220, 222, 238, 251, 252, 295, 305, 306, 337, 356, 390, 416, 428, 446, 464, 507, 514, 549, 563, 672, 713, 755, 789, 823, 836, 1123], "q = (1, 0, 1/2) ≡ (0, 1, 1/2)": [-61, -54, 109, 129, 163, 178, 179, 204, 227, 230, 256, 277, 286, 294, 310, 315, 349, 395, 430, 431, 452, 492, 511, 518, 524, 543, 692, 700, 741, 775, 830, 847, 1113], "q = (1/2, 1/2, 0)": [-59, 40, 85, 115, 137, 166, 178, 186, 245, 246, 275, 280, 304, 306, 321, 338, 362, 377, 402, 408, 423, 445, 510, 511, 570, 606, 676, 713, 774, 788, 823, 825, 1133], "q = (0, 0, 1/2)": [-59, -32, 99, 131, 142, 149, 198, 229, 246, 253, 265, 271, 282, 319, 321, 342, 356, 378, 403, 416, 437, 443, 503, 514, 540, 561, 710, 751, 751, 786, 810, 855, 1118]}, "dispersion_cm-1": {"(ζ, 0, 0)": {"ζ = 0": [-2, 0, 0, 0, 64, 151, 165, 239, 241, 241, 265, 271, 300, 313, 317, 351, 379, 402, 405, 407, 414, 424, 498, 549, 573, 600, 697, 740, 748, 755, 809, 833, 1141], "ζ = 1/2*": [-64, 38, 100, 128, 134, 161, 164, 201, 230, 231, 280, 289, 303, 312, 333, 339, 357, 373, 400, 416, 417, 447, 504, 516, 585, 596, 680, 728, 747, 790, 820, 829, 1136], "ζ = 1": [-89, 103, 119, 123, 153, 169, 176, 226, 236, 239, 262, 267, 285, 313, 322, 335, 362, 383, 386, 413, 431, 482, 493, 506, 569, 579, 680, 737, 745, 803, 812, 854, 1115]}, "(0, ζ, 0)": {"ζ = 0": [-73, 0, 0, 0, 81, 151, 162, 239, 241, 242, 265, 271, 300, 313, 321, 340, 379, 400, 402, 407, 414, 488, 498, 506, 549, 591, 650, 740, 748, 809, 833, 836, 1111], "ζ = 1/2*": [-81, 57, 81, 86, 132, 153, 179, 229, 231, 252, 265, 269, 290, 299, 323, 341, 372, 389, 403, 411, 418, 487, 500, 501, 555, 588, 663, 744, 745, 806, 817, 849, 1113], "ζ = 1": [-89, 103, 119, 123, 153, 169, 176, 226, 236, 239, 262, 267, 285, 313, 322, 335, 362, 383, 386, 413, 431, 482, 493, 506, 569, 579, 680, 737, 745, 803, 812, 854, 1115]}, "(0, 0, ζ)": {"ζ = 0": [-68, 0, 0, 0, 64, 151, 172, 239, 241, 241, 265, 293, 300, 313, 317, 368, 379, 402, 407, 407, 414, 424, 488, 498, 549, 573, 725, 740, 755, 799, 809, 833, 1117], "ζ = 1/4*": [-64, 34, 71, 76, 125, 151, 166, 243, 246, 248, 268, 278, 294, 307, 311, 363, 377, 383, 400, 410, 431, 439, 495, 502, 545, 569, 715, 747, 753, 792, 809, 846, 1117], "ζ = 1/2": [-59, -32, 99, 131, 142, 149, 198, 229, 246, 253, 265, 271, 282, 319, 321, 342, 356, 378, 403, 416, 437, 443, 503, 514, 540, 561, 710, 751, 751, 786, 810, 855, 1118]}}, "density_of_states": {"bin_width_cm-1": 100, "percent_of_modes": [5, 13, 19, 15, 13, 11, 3, 9, 6, 0, 0, 3], "percent_imaginary": 3.5}, "mean_frequency_cm-1": null, "zero_point_energy_meV_per_atom": null, "vibrational_entropy_J_per_K_mol_atoms": null, "isochoric_heat_capacity_J_per_K_mol_atoms": null}, "structure": {"cell": {"a": 6.117, "b": 8.573, "c": 4.868, "beta": 100.62}, "sites": [["Cr", "4g", 0, 0.3144, 0], ["Ge", "4i", 0.2485, 0, 0.3932], ["O", "2c", 0, 0, 0.5], ["O", "4i", 0.4208, 0, 0.7359], ["O", "8j", 0.2389, 0.1747, 0.2016]], "relaxed_in": "r²SCAN+U (U = 1 eV on Cr)", "starting_structure": "a calculated one from the Alexandria database"}, "ground_state": {"method": "r²SCAN+U", "program": "our DFT code", "energy_above_hull_meV_per_atom": 111, "magnetic_order": "antiferromagnetic"}, "notes_on_the_results": {"notes": ["There are imaginary modes at 6 of the 6 wavevectors that were calculated. The lowest calculated mode is 89i cm⁻¹ at the zone-boundary point q = (1, 0, 0) ≡ (0, 1, 0). It has 81% of its kinetic energy on O and 17% on Ge. O moves furthest. So the crystal would distort at 0 K, unless zero-point motion prevents it. Heat can make such a structure stable, which harmonic phonons can't show.", "The sums over the modes don't count as values, since they need every mode to be real. With every imaginary mode, which is 3.5% of all, taken as a real one of the same size, the sums over the zone give a mean frequency of 413 cm⁻¹, a zero-point energy of 76.8 meV per atom, and at 298 K an entropy of 18.1 and a heat capacity of 17.8 J/(K·mol of atoms). The lowest gap in the spectrum runs from 625 to 650 cm⁻¹.", "The forces are those of its calculated antiferromagnetic order at 0 K."]}, "run_times": {"this_property": ["Our DFT code, r²SCAN+U single point, 90 runs (spin-polarised): from 18 s (22 atoms, 96 k-points) to 2.4 min (44 atoms, 48 k-points) on 16 vCPUs, summing to 64 min.", "Our DFT code, PBEsol+U single point (22 atoms, 36 k-points, spin-polarised): 11 s on 4 vCPUs (Intel Xeon).", "Our DFT code, PBEsol+U single point (22 atoms, 150 k-points, spin-polarised): 7 s on 16 vCPUs (AMD EPYC).", "Our DFT code, PBEsol+U relaxation (22 atoms, 36 k-points, spin-polarised, 7 steps): 9 s on 16 vCPUs (AMD EPYC).", "Our DFT code, PBEsol+U single point with band energies, 2 runs (22 atoms, 150 k-points, spin-polarised): 12 s (bands at 13 k-points) and 13 s (bands at 88 k-points) on 16 vCPUs.", "Our DFT code, PBEsol+U DFPT permittivity and Born charges with their ground state (22 atoms, 75 k-points, further k-points of its own for the field's response, spin-polarised): 78 s on 16 vCPUs (Intel Xeon).", "phonopy, phonon spectrum and thermal properties from given force constants (11 atoms): 5 s on 4 vCPUs (AMD EPYC).", "phonopy, phonon density of states from given force constants (11 atoms): 3 s on 4 vCPUs (AMD EPYC).", "phonopy, phonon dispersion from given force constants (11 atoms): 2 s on 4 vCPUs (AMD EPYC).", "Together these used 18 vCPU-hours."]}}